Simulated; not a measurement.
{"formula": "La5YCu6", "space_group": "Immm", "property": "orbital make-up of the electronic states", "method": {"name": "r²SCAN, with Löwdin's projections of the states", "program": "our DFT code", "known_error": "In our tests on 61 crystals, our DFT code and VASP agreed within 0.05 eV on a centre and 1 point on a share nine times in ten, but another choice of orbitals often changes a share by 10 to 60% of itself, and typically moves a centre by 0.1 eV, or by 0.3 for an early metal's d and 0.7 for a metal's p."}, "notes": ["Our DFT code projects the states on free atoms' orbitals, made orthogonal by Löwdin's method, and our own script averages over energy, so counts and shares are approximate.", "A shell's centre is the mean energy of the middle 80% of its filled states, over all its element's atoms, and its marks are the means around their 10% and 90% points. Its count includes its share of the bonds, so a formally empty shell has one too.", "Energies are from the Fermi level, and states are counted down to −12 eV, or −17 for La 5d and Y 4d. A shell may have gaps between its marks, so its centre is a mean and needn't be a level. Weight in a distant band can pull a mark far out, and the centre too.", "Densities of states are of both spins, and are converged to about 5%, except beside narrow peaks and in dips. Those at the Fermi level are averaged over about 0.1 eV, so beside a steep edge they take in its tail.", "The rest of the states lies in shells that aren't named, such as most elements' outer s, or in no orbital, as between the atoms. Most metals' empty p shells aren't projected on, so their neighbours' counts and shares take in part of that weight.", "The d shells of La and Y are wide enough to take in part of the neighbours' states, so their weight in the filled states and at the Fermi level can be too high.", "The f shell of La is empty in the free atom, so its count is mixed in from other states, and its weight in the filled states and at the Fermi level depends much on the projection."], "structure": {"cell": {"a": 5.103, "b": 7.232, "c": 15.374}, "sites": [["La", "2a", 0, 0, 0], ["La", "4i", 0, 0, 0.3297], ["La", "4j", 0.5, 0, 0.1642], ["Y", "2d", 0.5, 0, 0.5], ["Cu", "4h", 0, 0.2207, 0.5], ["Cu", "8l", 0, 0.2655, 0.1597]], "relaxed_in": "r²SCAN", "starting_structure": "a calculated one from the Alexandria database"}, "values": {"filled_shells": {"La 5d": {"electrons_per_atom": 2.4, "centre_eV": -1.89, "lower_mark_eV": -3.9, "upper_mark_eV": -0.3}, "La 4f": {"electrons_per_atom": 0.2, "centre_eV": -1.44, "lower_mark_eV": -3.3, "upper_mark_eV": -0.1}, "Y 4d": {"electrons_per_atom": 2.1, "centre_eV": -1.93, "lower_mark_eV": -3.8, "upper_mark_eV": -0.2}, "Cu 3d": {"electrons_per_atom": 9.7, "centre_eV": -3.07, "lower_mark_eV": -3.4, "upper_mark_eV": -2.6}}, "states_at_the_fermi_level_per_eV_per_atom": 0.7, "mean_states_per_eV_per_atom_in_ranges_from_the_fermi_level": {"−1.5 to 0 eV": 0.62, "−0.3 to 0 eV": 0.77, "0 to 0.3 eV": 0.93, "0 to 1.5 eV": 0.97}, "shares_at_the_fermi_level_percent": {"La 5d": 55, "Y 4d": 9, "Cu 3d": 8, "La 4f": 7, "the rest": 22}, "states_at_the_fermi_level_per_eV_per_atom_of_its_element": {"La 5d": 0.92, "La 4f": 0.12, "Y 4d": 0.75, "Cu 3d": 0.11}}, "ground_state": {"method": "r²SCAN", "program": "our DFT code", "energy_above_hull_meV_per_atom": 50, "magnetic_order": "none"}, "notes_on_the_results": {"notes": ["Within 1.5 eV of the Fermi level the density of states, per eV and atom and averaged over about 0.1 eV, is highest (1.61) at the upper end of that range. Within 1.5 eV of the Fermi level it is lowest (0.23) at the lower end of that range."]}, "run_times": {"this_property": ["Our DFT code, r²SCAN single point with density of states (12 atoms, 8×8×8 k-mesh, 14×14×14 k-mesh for the density of states): 83 s on 16 vCPUs (AMD EPYC)."]}}